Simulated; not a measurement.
{"step": "Mo(CH3)I3* + H* → MoI3* + CH4*", "face": "Mo(110)", "about": "Part of a network of reactions for the thermal atomic layer deposition of Mo on itself. The slab was cut from the crystal at rev-vdW-DF2's lattice (a = 3.149 Å), and is 6.7 Å thick, with its lowest 50% of atoms held. In rev-vdW-DF2's tests of this slab with Cl, CO and an adatom, a finer k-mesh than the energies' moved an energy of adsorption by up to 0.03 eV (1.5%), a wider cell (where the site was the same) by 0.02 eV (0.8%), and more held layers by 0.02 eV (0.9%), where the percentages are of those energies' mean size. ", "method": "Plane-wave PAW DFT in our DFT code. rev-vdW-DF2 made the structures and vibrations, from starts that learned potentials proposed, and r²SCAN+rVV10, optB88-vdW and RPBE are single points on those structures. optB88-vdW is close kin to rev-vdW-DF2, so their agreement shows little, and RPBE has no dispersion, so it binds large fragments too weakly. A star marks what is adsorbed. Each fragment is alone in its cell on a clean face, where a film that grows is crowded and rough. Energies are electronic, with no zero-point energy unless they say so. The slab is Mo64, with its lowest 32 atoms held, in a cell of 1.12 nm² by 25 Å, with a dipole correction. Its k-mesh is 2×2 shifted for structures and 3×3 for energies, which are extrapolated from a Gaussian smearing of 0.2 eV. Each energy had a search for lower electronic states. rev-vdW-DF2's also tested for a magnet, and the other methods have spin only where it found one. Wavenumbers are with the slab held still, so by the reduced mass the stretch of a bond to one of its atoms is too low, by up to about half where that atom is much the lighter. Reactants and products are each at their lowest found, and apart, from runs that aren't among those timed here. Atoms count as bonded within 1.22 times the sum of their covalent radii plus 0.1 Å, and hollows of different stacking aren't told apart.", "search": "The learned potential PET-MAD began 18 scans and 40 guesses with the bonds half made, and refined the lowest, which it also tried at 24 other places. Another learned potential climbed from 32 copies of the lowest tops. DFT tried 2 of the lowest paths, and a lower one may exist. Moves between sites and conformers are taken to be faster than the step. One calculator jumped between all these structures, which is the likely cause of any warning on its trajectory's energy.", "known_errors": ["Against 15 barriers of small molecules on Ru, Rh, Ir and NiAl, derived from measurements (three are those of functionals that match molecular beams, one of them RPBE), the mean absolute error was 0.41 eV (46% of the mean size) in rev-vdW-DF2, 0.50 (55%) in r²SCAN+rVV10, 0.35 (39%) in optB88-vdW and 0.16 (18%) in RPBE. On average rev-vdW-DF2 put the 7 from the gas 0.56 eV (77%) too low, the 5 splittings on the surface 0.29 eV (31%) too low and the 3 recombinations 0.28 eV (22%) too high. In rev-vdW-DF2, 29 differences between them of over 0.2 eV (0.87 on average) were 58% off, and 86% had the right sign. So rev-vdW-DF2 missed our pass mark (0.2 eV and 25%, with differences under 50% off and 85% right in sign). RPBE met it. Trends between faces are barely tested. No measured case had a halogen, a precursor or a large ligand, or was on Mo or a silicide.", "In all 26 whole reactions that were checked against tabulated enthalpies (of metal halides, carbonyls and RuO₄), all four methods put the way from the gaseous precursor to the film too far uphill, by a mean 1.6 to 1.9 eV a molecule (47% to 57% of the mean size). Their spread doesn't show this error, and how it's shared among the steps is unknown.", "A random 162 steps were searched again on PET-MAD alone, about three times as hard and from another seed. In rev-vdW-DF2 its top was over 0.1 eV lower (about 14% of a typical barrier) in 24, and that much higher in 11. Only 10 of the lower ones were converged saddles that lead to the products, and those were at most 0.5 eV lower.", "As a test of the program alone, VASP made r²SCAN+rVV10 single points on the same structures for 1099 steps of smaller fragments without spin. Its barriers differed from our DFT code's by a mean 0.004 eV (0.6% of their mean size), and by at most 0.03."], "outcome": "On the lowest proposed path DFT couldn't converge this step's saddle, so the barrier is only an estimate, which may be too high or too low. The top is no stationary point: DFT relaxed it with its reacting coordinates held where PET-MAD's path was highest, and with springs on any other bond within the adsorbate that was about to part. ", "reaction_energy_eV": {"rev-vdW-DF2": 0.3, "r²SCAN+rVV10": 0.42, "optB88-vdW": 0.2, "RPBE": -0.22, "range": "0.64 eV, 225% of their mean size (0.22 eV without RPBE)", "signs": "differ, but only by RPBE's"}, "in_rev-vdW-DF2": {"apart": {"Mo(CH3)I3*": "Mo to 4 Mo; C to 2 Mo; H to 1 Mo; I to 3 Mo (×3)", "H*": "H to 3 Mo", "MoI3*": "Mo to 4 Mo; I to 3 Mo (×3)", "CH4*": "no bond to the slab"}, "at_the_top": {"bonds_to_the_slab_Å": {"Mo1–Mo(s)": [2.6, 2.67, 2.67, 3.46], "I6–Mo(s)": [2.91, 2.96, 2.96], "I7–Mo(s)": [2.81, 2.92, 3.16], "I8–Mo(s)": [2.83, 2.92, 3.14], "H9–Mo(s)": [2.09]}, "own_bonds_Å": {"Mo1–C2": 2.32, "C2–H3": 1.1, "C2–H4": 1.1, "C2–H5": 1.11, "Mo1–I6": 2.86, "Mo1–I7": 3.01, "Mo1–I8": 2.94, "Mo1–H9": 1.84}, "bader_charge_e": -1.04, "bader_charges_e": {"Mo1": 0.47, "C2": -0.25, "H3": 0.03, "H4": 0.03, "H5": 0.0, "I6": -0.4, "I7": -0.41, "I8": -0.39, "H9": -0.11}, "work_function_eV": {"clean": 4.84, "with_it": 4.0}, "d_band_centre_of_the_bonded_atoms_when_clean_eV": -0.21, "largest_move_of_a_slab_atom_Å": 0.09, "wavenumbers_cm-1": "886i 45 50 54 63 80 88 101 103 110 110 147 148 182 198 227 337 445 767 872 1157 1362 1409 1507 2829 3002 3056", "structure_Å": "Mo1 0.00 0.00 2.07; C2 0.09 -1.77 3.56; H3 1.00 -2.38 3.67; H4 -0.81 -2.39 3.68; H5 0.09 -0.97 4.34; I6 2.83 0.11 2.47; I7 -0.70 2.90 2.44; I8 -2.91 -0.17 2.45; H9 0.12 -1.83 2.05; Mo(s) 1.40 1.05 0.06; Mo(s) 2.35 -1.57 0.08; Mo(s) -1.34 1.01 0.00; Mo(s) -0.39 -1.58 0.04; Mo(s) 4.16 1.00 0.04; Mo(s) 0.56 3.60 0.03; Mo(s) -2.25 3.63 0.07; Mo(s) -4.09 1.04 0.06; Mo(s) -3.10 -1.60 0.02"}}, "doubts": ["Some of these results are doubtful; see the notes after them."], "notes_on_the_results": {"doubts": ["MoI3* is 0.79 eV higher in rev-vdW-DF2 in the lowest pose found with no bond past the usual limit."]}, "run_times": ["a search for a fragment's poses with the learned potential PET-MAD (72 atoms): 787 s on 16 vCPUs (Intel Xeon).", "a search for a step's saddles with the learned potential PET-MAD (73 atoms): 1,341 s on 16 vCPUs (AMD EPYC).", "rev-vdW-DF2 search for a saddle and its ends in our DFT code, with the learned potential PET-MAD choosing the steps, 2 runs (73 atoms): 1,053 to 1,348 s each on 16 vCPUs (AMD EPYC, Intel Xeon).", "rev-vdW-DF2 relaxation of a slab in our DFT code (64 atoms): 29 s on 16 vCPUs (AMD EPYC).", "rev-vdW-DF2 single point on a slab in our DFT code, with a search for lower electronic states, 3 runs (64 to 73 atoms): 20 to 1,008 s each on 16 vCPUs (AMD EPYC, Intel Xeon).", "r²SCAN+rVV10 single point on a slab in our DFT code, with a search for lower electronic states, 2 runs (64 to 73 atoms): 166 to 513 s each on 16 vCPUs (AMD EPYC, Intel Xeon).", "optB88-vdW single point on a slab in our DFT code, with a search for lower electronic states, 2 runs (64 to 73 atoms): 41 to 68 s each on 16 vCPUs (AMD EPYC).", "RPBE single point on a slab in our DFT code, with a search for lower electronic states, 2 runs (64 to 73 atoms): 42 to 45 s each on 16 vCPUs (AMD EPYC).", "searches for saddles and their ends with a learned potential, and not DFT (73 atoms): 28 s on one shared H100.", "rev-vdW-DF2 force constants of an adsorbate by finite differences in our DFT code, 2 runs (73 atoms): 319 to 488 s each on 16 vCPUs (AMD EPYC)."]}